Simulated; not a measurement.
{"material": "amorphous SiO₂/largely crystalline HfO₂ with an oxide layer of 75% Zr and 25% Dy", "family": "dipole layers between amorphous silica and largely crystalline hafnia", "design": {"dopant": "Dy", "codopant": "Zr", "share": 75}, "added_cations_1e14_per_cm2": {"Dy": 1.81, "Zr": 5.44}, "method": "Learned potentials made this structure. NEP89 quenched the two films, and PET-MAD relaxed them, and then, with every mass set to 25 u, melted the middle of the stack at 5000 K, held it at 3200 K for 4.5 ps, cooled it to 1400 K in 9 ps and then to 100 K, and relaxed it. r²SCAN in our DFT code at 500 eV (PAW, Γ point, dipole correction) then relaxed it for up to 12 steps, towards 0.12 eV/Å. Atoms tagged 0 stayed where the potentials put them, and those tagged 2 moved as one body. The undoped stacks' and crystalline oxides' values were calculated beforehand in our DFT code, with the same PAW files. A threshold shift is the vacuum step of a blank, which is the same stack with a layer of HfO₂, less this stack's. The learned potential is poor for open 4f shells, so it melted Y in place of Dy, and only the DFT relaxation tells the two apart. There Dy is trivalent, with its 4f electrons held in the core, so their levels are left out of the gap.", "check_against_measurements": "This method missed its check: for six elements, differences between mean shifts were 0.32 V off, where 0.25 was allowed and predicting no change gives 0.44. That supports a large change's direction, and not its size. The other quantities are unchecked. Measured with Dy alone, in other stacks: about −0.25 V from a 1 nm cap, of which an unknown share reached the interface (Van Elshocht et al., Journal of Vacuum Science and Technology B 27, 209, 2009). No measured shift was compared for Zr.", "limits": "There is no silicon channel, gate metal or fixed charge, and the layer was put at the interface by hand. The potentials have no explicit long-range electrostatics. PET-MAD's energies favour large dipoles more than r²SCAN's do, so it probably exaggerates differences between layers. The slab's free faces can set its gap. The melt's height is fixed by an assumed volume for each oxide, which the added thickness mostly repeats.", "note": "This is one small glass. Its step scatters from glass to glass by 0.6 to 1.2 V, depending on the layer, so only the mean of many is a prediction. A state's shares are as our DFT code divides it among the atoms, and another division would give other shares.", "caution": "Some of these results are doubtful; see the notes after them.", "zero_of_the_shifts": "The blank only adds HfO₂ to HfO₂, which should shift nothing, yet its vacuum step lies 0.26 ± 0.05 V from that of the stack with no layer, for an unknown cause. So the zero of these shifts is unsure by about that much, and those from the blank were mostly more negative than the measured ones. This layer's mean shift is negative from the blank and positive from the stack with no layer, so the calculation doesn't show which way it moves a threshold.", "threshold_shift_of_all_cells_V": {"mean": -0.199, "standard_error": 0.063, "cells": 128, "mean_from_the_stack_with_no_layer": 0.065}, "r2SCAN": {"vacuum_step_hafnia_less_silica_eV": -1.756, "slab_gap_eV": 3.441, "highest_filled_state_shares": {"Si": 0.04, "O": 0.95, "Hf": 0.0, "Zr": 0.01, "Dy": 0.0}, "lowest_empty_state_shares": {"Si": 0.01, "O": 0.36, "Hf": 0.1, "Zr": 0.51, "Dy": 0.02}, "threshold_shift_V": -0.549, "largest_force_left_eV_per_angstrom": 0.112, "dopants": {"Dy": {"effective_coordination_number": 4.67, "oxygen_bond_angstrom": 2.241, "share_of_its_oxygens_on_Si": 0.27, "share_of_its_oxygens_on_Hf": 0.73}, "Zr": {"effective_coordination_number": 4.74, "oxygen_bond_angstrom": 2.051, "share_of_its_oxygens_on_Si": 0.56, "share_of_its_oxygens_on_Hf": 0.44}}, "Si_O_Si_bridges": 39, "oxygens_on_one_Si": 18, "O_O_bonds": 0}, "structure_from_the_learned_potentials": {"cell_angstrom": [10.5, 10.5, 29.0], "elements": "Si O Si Si Si O O Si O O Si O O O O O Si O Si O O O O Si O Si Si O O O O Si O O O Si Si Si O O O Si Si Si Si O Si O O O O O O Si O O Si O O O O O O O O O Si O O Si O O Hf Hf O O O O Hf O Hf O O O O O O O Hf O O O O Hf Hf O O O Hf Hf O O Hf Hf O O O Hf O O O O O O O Hf Hf O Hf O O O O O O O O Hf O Hf O Hf Hf O O Hf O Hf O Hf O Hf Hf O Zr Zr O O O O O O Zr Zr O Dy O Dy O O O O O Zr Zr O O", "tags": "00010100000110000111010101100011010000111011011010101100001101001110101121222121112211121121222212212221221122112221221111221112121121122122111111111111111111111111111", "positions_angstrom": [[4.517, 4.554, 6.04], [3.075, 4.313, 6.733], [4.161, 9.939, 6.057], [10.071, 4.169, 17.178], [8.043, 7.101, 6.122], [4.336, 0.56, 10.074], [4.951, 3.144, 5.383], [3.866, 0.668, 8.538], [1.1, 3.578, 8.4], [8.564, 9.489, 8.488], [5.426, 1.963, 6.4], [8.248, 8.909, 13.02], [9.342, 0.242, 10.915], [9.339, 2.092, 8.128], [1.422, 2.11, 6.292], [8.844, 5.83, 5.526], [1.598, 0.598, 6.873], [6.983, 0.82, 9.917], [1.856, 8.444, 13.899], [7.377, 8.835, 10.647], [9.036, 8.365, 6.184], [5.289, 2.94, 10.204], [6.899, 2.22, 6.966], [5.622, 6.887, 14.013], [2.257, 0.732, 8.352], [7.495, 7.914, 11.981], [8.115, 10.121, 9.967], [7.51, 6.721, 7.62], [4.508, 1.939, 7.754], [8.569, 0.456, 6.231], [3.284, 3.364, 12.592], [9.627, 9.272, 13.692], [5.689, 4.797, 7.146], [4.186, 5.194, 11.147], [2.621, 10.382, 5.837], [6.006, 6.187, 7.919], [9.541, 4.578, 6.241], [8.461, 1.982, 6.747], [2.092, 5.576, 12.997], [5.808, 5.752, 9.431], [0.455, 8.568, 13.089], [9.264, 9.726, 7.021], [5.522, 4.548, 10.482], [3.549, 4.985, 12.601], [1.624, 3.633, 6.847], [9.525, 8.835, 15.249], [9.784, 1.284, 12.136], [5.227, 0.574, 5.585], [4.98, 0.069, 14.92], [0.638, 4.596, 5.982], [4.664, 5.613, 13.642], [5.017, 7.252, 7.198], [0.587, 3.09, 17.694], [5.632, 1.401, 10.633], [9.304, 4.631, 7.875], [4.519, 5.859, 5.049], [5.155, 7.275, 5.572], [0.322, 10.137, 7.066], [2.393, 9.758, 14.7], [3.078, 8.257, 12.857], [6.736, 7.377, 5.188], [6.966, 3.779, 13.745], [4.384, 8.617, 5.15], [4.37, 9.854, 7.696], [5.342, 3.194, 18.493], [9.741, 3.841, 10.285], [2.072, 2.302, 12.939], [8.979, 3.137, 5.725], [6.86, 4.435, 11.321], [10.008, 3.449, 8.76], [6.05, 8.296, 18.21], [2.955, 0.958, 12.947], [3.697, 2.798, 22.431], [1.881, 6.317, 19.855], [8.94, 1.387, 21.946], [3.699, 1.426, 23.906], [1.95, 3.916, 22.129], [9.664, 10.28, 19.188], [0.198, 2.802, 22.426], [3.71, 2.34, 20.329], [5.436, 1.556, 19.691], [1.655, 7.437, 18.032], [5.445, 1.388, 21.945], [3.695, 6.686, 23.876], [2.848, 5.164, 15.936], [0.334, 7.985, 20.297], [7.125, 0.219, 19.876], [1.952, 9.173, 22.117], [5.489, 6.899, 19.564], [8.315, 2.112, 18.04], [7.197, 4.247, 23.95], [6.554, 4.432, 16.556], [3.694, 4.244, 23.951], [0.2, 8.056, 22.397], [5.445, 5.394, 23.515], [8.946, 3.913, 22.134], [9.037, 4.818, 18.251], [3.703, 9.482, 23.935], [8.95, 0.132, 23.523], [7.84, 9.199, 18.848], [5.445, 3.914, 22.139], [0.199, 4.246, 23.944], [7.2, 8.053, 22.402], [4.261, 3.944, 16.856], [0.196, 6.686, 23.869], [5.443, 6.641, 21.923], [2.611, 4.635, 19.206], [8.989, 6.31, 19.81], [5.454, 9.171, 22.12], [1.95, 6.646, 21.919], [4.854, 7.759, 15.192], [7.013, 5.472, 19.558], [7.194, 1.428, 23.907], [0.202, 9.484, 23.935], [0.199, 1.427, 23.896], [8.904, 1.528, 19.884], [3.701, 8.054, 22.399], [7.194, 6.686, 23.878], [7.207, 3.839, 18.349], [3.669, 7.54, 20.202], [7.19, 2.729, 20.272], [7.629, 9.935, 16.997], [8.941, 6.642, 21.92], [7.204, 9.483, 23.941], [4.549, 6.067, 17.862], [9.226, 3.433, 15.986], [5.061, 0.554, 17.921], [1.949, 5.394, 23.508], [9.2, 7.633, 18.187], [7.195, 2.8, 22.432], [0.158, 5.398, 20.127], [5.622, 9.645, 16.671], [8.947, 5.394, 23.51], [0.138, 2.482, 20.266], [7.347, 7.829, 20.295], [5.452, 0.132, 23.524], [1.953, 1.39, 21.944], [7.908, 4.765, 15.022], [8.95, 9.171, 22.118], [1.953, 0.132, 23.521], [3.653, 9.044, 17.094], [1.977, 2.712, 19.246], [0.996, 9.447, 19.006], [1.584, 7.33, 15.12], [8.7, 4.479, 11.859], [4.091, 9.955, 13.245], [5.946, 7.842, 12.686], [5.604, 1.019, 12.252], [7.06, 6.51, 14.631], [0.69, 9.664, 17.043], [9.665, 4.984, 13.781], [8.739, 2.453, 12.364], [5.949, 2.079, 14.078], [3.378, 7.101, 16.602], [3.011, 2.529, 17.438], [2.772, 0.495, 16.667], [1.427, 2.941, 14.311], [9.006, 1.053, 16.193], [9.823, 0.4, 13.589], [7.339, 1.326, 15.11], [0.069, 5.563, 16.399], [4.601, 2.824, 15.289], [8.284, 6.552, 11.805], [0.011, 7.749, 16.597], [1.103, 4.912, 14.573], [2.068, 0.556, 18.889], [0.806, 1.906, 11.973]]}, "structure_after_r2SCAN": {"cell_angstrom": [10.5, 10.5, 29.0], "elements": "Si O Si Si Si O O Si O O Si O O O O O Si O Si O O O O Si O Si Si O O O O Si O O O Si Si Si O O O Si Si Si Si O Si O O O O O O Si O O Si O O O O O O O O O Si O O Si O O Hf Hf O O O O Hf O Hf O O O O O O O Hf O O O O Hf Hf O O O Hf Hf O O Hf Hf O O O Hf O O O O O O O Hf Hf O Hf O O O O O O O O Hf O Hf O Hf Hf O O Hf O Hf O Hf O Hf Hf O Zr Zr O O O O O O Zr Zr O Dy O Dy O O O O O Zr Zr O O", "tags": "00010100000110000111010101100011010000111011011010101100001101001110101121222121112211121121222212212221221122112221221111221112121121122122111111111111111111111111111", "positions_angstrom": [[4.517, 4.554, 6.04], [3.075, 4.313, 6.733], [4.161, 9.939, 6.057], [10.291, 3.793, 17.16], [8.043, 7.101, 6.122], [4.37, 0.565, 10.062], [4.951, 3.144, 5.383], [3.866, 0.668, 8.538], [1.1, 3.578, 8.4], [8.564, 9.489, 8.488], [5.426, 1.963, 6.4], [8.453, 8.695, 13.08], [9.464, 0.07, 10.877], [9.339, 2.092, 8.128], [1.422, 2.11, 6.292], [8.844, 5.83, 5.526], [1.598, 0.598, 6.873], [7.044, 0.669, 9.958], [2.057, 8.133, 13.906], [7.516, 8.689, 10.713], [9.036, 8.365, 6.184], [5.523, 2.867, 10.202], [6.899, 2.22, 6.966], [5.843, 6.541, 14.012], [2.257, 0.732, 8.352], [7.703, 7.725, 12.012], [8.187, 9.996, 10.0], [7.51, 6.721, 7.62], [4.508, 1.939, 7.754], [8.569, 0.456, 6.231], [3.445, 3.1, 12.524], [9.873, 9.066, 13.669], [5.689, 4.797, 7.146], [4.22, 5.029, 11.096], [2.621, 10.382, 5.837], [6.006, 6.187, 7.919], [9.541, 4.578, 6.241], [8.461, 1.982, 6.747], [2.243, 5.303, 13.012], [5.889, 5.706, 9.436], [0.661, 8.276, 13.085], [9.264, 9.726, 7.021], [5.629, 4.492, 10.486], [3.688, 4.728, 12.572], [1.624, 3.633, 6.847], [9.819, 8.726, 15.263], [9.942, 1.104, 12.077], [5.227, 0.574, 5.585], [5.17, -0.306, 14.898], [0.638, 4.596, 5.982], [4.841, 5.312, 13.602], [5.017, 7.252, 7.198], [0.849, 2.806, 17.751], [5.713, 1.31, 10.634], [9.304, 4.631, 7.875], [4.519, 5.859, 5.049], [5.155, 7.275, 5.572], [0.322, 10.137, 7.066], [2.553, 9.466, 14.702], [3.301, 7.973, 12.886], [6.736, 7.377, 5.188], [7.204, 3.503, 13.778], [4.384, 8.617, 5.15], [4.37, 9.854, 7.696], [5.565, 2.667, 18.457], [9.736, 3.781, 10.294], [2.212, 2.052, 12.842], [8.979, 3.137, 5.725], [6.861, 4.482, 11.48], [10.008, 3.449, 8.76], [6.24, 7.797, 18.168], [3.013, 0.665, 12.884], [3.892, 2.214, 22.415], [2.099, 5.793, 19.826], [9.135, 0.803, 21.93], [3.894, 0.841, 23.89], [2.145, 3.332, 22.113], [9.853, 9.748, 19.199], [0.393, 2.217, 22.411], [3.916, 1.827, 20.319], [5.616, 1.034, 19.655], [1.841, 6.955, 18.025], [5.641, 0.803, 21.929], [3.89, 6.101, 23.86], [2.998, 4.736, 15.956], [0.48, 7.423, 20.278], [7.31, -0.283, 19.822], [2.147, 8.588, 22.101], [5.707, 6.397, 19.539], [8.604, 1.668, 18.026], [7.393, 3.662, 23.934], [6.785, 3.99, 16.592], [3.889, 3.659, 23.936], [0.396, 7.471, 22.382], [5.641, 4.81, 23.499], [9.141, 3.328, 22.119], [9.198, 4.42, 18.186], [3.898, 8.897, 23.92], [9.145, -0.453, 23.507], [8.008, 8.701, 18.79], [5.64, 3.329, 22.123], [0.395, 3.662, 23.928], [7.395, 7.468, 22.386], [4.418, 3.494, 16.903], [0.392, 6.101, 23.853], [5.638, 6.056, 21.907], [2.91, 4.138, 19.236], [9.231, 5.841, 19.774], [5.65, 8.586, 22.104], [2.145, 6.061, 21.903], [5.083, 7.347, 15.244], [7.216, 4.979, 19.572], [7.39, 0.843, 23.891], [0.397, 8.899, 23.92], [0.394, 0.842, 23.88], [9.095, 0.998, 19.866], [3.897, 7.469, 22.383], [7.39, 6.102, 23.862], [7.421, 3.348, 18.377], [3.872, 7.019, 20.192], [7.387, 2.201, 20.254], [7.78, 9.508, 16.962], [9.137, 6.058, 21.904], [7.399, 8.898, 23.925], [4.754, 5.578, 17.847], [9.512, 3.023, 15.947], [5.198, 0.044, 17.895], [2.144, 4.81, 23.492], [9.4, 7.194, 18.116], [7.39, 2.215, 22.416], [0.374, 4.863, 20.055], [5.795, 9.159, 16.61], [9.142, 4.809, 23.494], [0.33, 1.941, 20.257], [7.556, 7.336, 20.264], [5.648, -0.453, 23.508], [2.148, 0.805, 21.928], [8.13, 4.423, 15.116], [9.145, 8.586, 22.102], [2.148, -0.453, 23.505], [3.833, 8.562, 17.089], [2.168, 2.235, 19.268], [1.198, 8.953, 19.06], [1.789, 7.004, 15.112], [8.75, 4.32, 11.925], [4.228, 9.732, 13.218], [6.182, 7.549, 12.735], [5.688, 0.865, 12.24], [7.275, 6.148, 14.648], [0.963, 9.215, 17.108], [9.816, 4.728, 13.794], [8.872, 2.245, 12.319], [6.186, 1.803, 14.076], [3.567, 6.632, 16.607], [3.196, 2.053, 17.454], [2.958, 0.011, 16.735], [1.57, 2.65, 14.224], [9.207, 0.605, 16.154], [10.074, 0.184, 13.5], [7.567, 0.968, 15.055], [0.227, 5.219, 16.375], [4.813, 2.484, 15.282], [8.55, 6.404, 11.794], [0.201, 7.396, 16.552], [1.247, 4.579, 14.551], [2.242, 0.084, 18.942], [0.947, 1.745, 11.844]]}, "notes_on_the_results": {"known_limit": "Where our DFT code holds a lanthanide's 4f shell in the core, it uses pslibrary's PAW files with an added f projector. That projector was set by agreement with VASP, so a repeat in VASP isn't wholly independent. "}, "run_times": ["melt and quench of 2 cells with the learned potential PET-MAD, 64 runs (167 atoms): 2,020 to 5,222 s each on 4 vCPUs (AMD EPYC, Intel Xeon).", "r²SCAN relaxation in our DFT code, 128 runs (167 atoms): 122 to 805 s each on 16 vCPUs (AMD EPYC, Intel Xeon).", "HSE06 single point in our DFT code, 4 runs (167 atoms): 458 to 646 s each on 16 vCPUs (AMD EPYC)."]}